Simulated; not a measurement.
{"formula": "Ni", "space_group": "Fm-3m", "property": "the elastic constants, and the bulk, shear and Young's moduli, in a hybrid", "method": {"name": "small strains in a hybrid, starting from the crystal as relaxed in r²SCANh", "program": "dft", "run_in": "r²SCANh", "in_general": "The crystal is strained slightly along each independent direction, in the hybrid that relaxed it and its own magnetic order. Each cell's atoms are relaxed on a coarse k-mesh, and r²SCAN's change of stress on a fine one corrects for that, except in a magnetic or correlated insulator, or where a strain nearly closes r²SCAN's gap. The moduli are Hill's means at 0 K. The DFT code relaxes the crystal and each strained cell's atoms, and gives the stresses. Our own scripts combine them and fit the constants."}, "caution": "Some of these results are doubtful; see the notes after them.", "values": {"bulk_modulus_in_GPa": 214, "shear_modulus_in_GPa": 107, "Young's_modulus_in_GPa": 274}, "structure": {"cell": {"a": 3.478}, "sites": [["Ni", "4a", 0, 0, 0]], "relaxed_in": "r²SCANh", "starting_structure": "a measured one from the Crystallography Open Database"}, "notes_on_the_results": {"notes": ["The DFT code strained the relaxed crystal in r²SCANh. Its largest moment is 0.91 μB. Its stresses are corrected for a coarse k-mesh by runs of r²SCAN. r²SCAN has next to no gap there, so that correction is rough. With unscreened exchange a metal's shear constants may be further off. HSE06 is poor for d metals. In a magnetic alloy or element, r²SCANh has several states of the d orbitals, and one of lower symmetry may lie below this one. In our tests in HSE06 one did in four of eight such metals, by 0.04 to 0.21 eV per atom.", "Elastic constants in GPa (atoms relaxed under strains of about 2%): C₁₁ = 316, C₁₂ = 164, C₄₄ = 133.", "A polycrystal, by Hill's mean: bulk modulus 214 GPa, shear modulus 107 GPa, Young's modulus 274 GPa, Poisson's ratio 0.29.", "With 5,832 k-points on the coarse mesh in place of 4,096, the bulk and shear moduli are 216 and 109 GPa, and single strains' stiffnesses move by up to 7%.", "Held at the hybrid's lattice and not its own, and with its atoms relaxed, r²SCAN gives a bulk modulus of 219 GPa and a shear modulus of 108 GPa."], "on_the_method": {"caveats": ["The DFT code strained the relaxed crystal in r²SCANh. Its largest moment is 0.91 μB. Its stresses are corrected for a coarse k-mesh by runs of r²SCAN.", "With 5,832 k-points on the coarse mesh in place of 4,096, the bulk and shear moduli are 216 and 109 GPa, and single strains' stiffnesses move by up to 7%.", "r²SCAN has next to no gap there, so that correction is rough. With unscreened exchange a metal's shear constants may be further off. HSE06 is poor for d metals. In a magnetic alloy or element, r²SCANh has several states of the d orbitals, and one of lower symmetry may lie below this one. In our tests in HSE06 one did in four of eight such metals, by 0.04 to 0.21 eV per atom."]}}, "run_times": {"this_calculation": ["r²SCAN relaxation in a fixed cell for the elastic constants (1 atom, 33×33×33 k-mesh, spin-polarised, 1 step): 17 s on 4 vCPUs (Intel Xeon).", "r²SCAN relaxation in a fixed cell for the elastic constants, 2 runs (1 atom, 33×33×33 k-mesh, spin-polarised, 1 step): 53 to 69 s each on 16 vCPUs (AMD EPYC).", "r²SCANh relaxation in a fixed cell for the elastic constants, 3 runs (1 atom, 16×16×16 k-mesh, spin-polarised, 1 step): 85 s to 8.7 min each on 16 vCPUs (AMD EPYC), summing to 18 min.", "r²SCAN single point for the elastic constants, 8 runs (1 atom, spin-polarised): from 2 s (16×16×16 k-mesh) to 57 s (33×33×33 k-mesh) on 4 vCPUs, summing to 2.7 min.", "r²SCANh single point for the elastic constants, 2 runs (1 atom, 18×18×18 k-mesh, spin-polarised): 5.1 to 12 min each on 16 vCPUs.", "Together these used 10 vCPU-hours."]}}